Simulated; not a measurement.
{"material": "amorphous SiO₂/largely crystalline HfO₂ with an oxide layer of La, at 10.9×10¹⁴ cations/cm²", "family": "thinner and thicker dipole layers between amorphous silica and largely crystalline hafnia", "design": {"dopant": "La", "codopant": null, "share": 50, "cations": 12}, "added_cations_1e14_per_cm2": {"La": 10.88}, "method": "Learned potentials made this structure. NEP89 quenched the two films, and PET-MAD relaxed them, and then, with every mass set to 25 u, melted the middle of the stack at 5000 K, held it at 3200 K for 4.5 ps, cooled it to 1400 K in 9 ps and then to 100 K, and relaxed it. r²SCAN at 500 eV (PAW, Γ point, dipole correction) then relaxed it for up to 12 steps, towards 0.12 eV/Å. Atoms tagged 0 stayed where the potentials put them, and those tagged 2 moved as one body. The undoped stacks' and crystalline oxides' values were calculated beforehand in the DFT code, with the same PAW files. A threshold shift is the vacuum step of a blank, which is the same stack with a layer of HfO₂, less this stack's. The blank's layer has as many cations as this one. What HSE06 adds to the blank is taken from a blank with eight. No cell was tested for whether bonds still join the silica to the hafnia.", "check_against_measurements": "At this dose the method failed its check. With La, Al and Y, mean shifts from the blank were 0.37 V off, where predicting no shift gives 0.29, though the three came out in the measured order. From the stack with no layer, which wasn't the check's zero, they were 0.20 V off. The measured values were interpolated or scaled from other doses, and the other elements and quantities are unchecked at this one. Measured with La alone, in other stacks: −55 mV for each 10¹⁴/cm² (Suarez-Segovia et al., IEEE Electron Device Letters), and −0.35 V from a cap of unknown dose (Sato et al., VLSI Symposium 2008).", "limits": "There is no silicon channel, gate metal or fixed charge, and the layer was put at the interface by hand. The potentials have no explicit long-range electrostatics. PET-MAD's energies favour large dipoles more than r²SCAN's do, so it probably exaggerates differences between layers. The slab's free faces can set its gap. The melt's height is fixed by an assumed volume for each oxide, which the added thickness mostly repeats.", "note": "This is one small glass. Its step scatters from glass to glass by 0.6 to 1.2 V, depending on the layer, so only the mean of many is a prediction. A state's shares are as the DFT code divides it among the atoms, and another division would give other shares.", "zero_of_the_shifts": "The blank only adds HfO₂ to HfO₂, which should shift nothing, yet its vacuum step lies 0.41 ± 0.05 V from that of the stack with no layer, for an unknown cause. So the zero of these shifts is unsure by about that much, and those from the blank were mostly more negative than the measured ones.", "threshold_shift_of_all_cells_V": {"mean": -0.911, "standard_error": 0.063, "cells": 128, "mean_from_the_stack_with_no_layer": -0.501}, "r2SCAN": {"vacuum_step_hafnia_less_silica_eV": -0.659, "slab_gap_eV": 4.064, "highest_filled_state_shares": {"O": 0.94, "Si": 0.0, "Hf": 0.01, "La": 0.05}, "lowest_empty_state_shares": {"O": 0.39, "Si": 0.0, "Hf": 0.61, "La": 0.0}, "threshold_shift_V": -0.866, "largest_force_left_eV_per_angstrom": 0.526, "dopants": {"La": {"effective_coordination_number": 5.11, "oxygen_bond_angstrom": 2.407, "share_of_its_oxygens_on_Si": 0.5, "share_of_its_oxygens_on_Hf": 0.44}}, "Si_O_Si_bridges": 39, "oxygens_on_one_Si": 18, "O_O_bonds": 0}, "structure_from_the_learned_potentials": {"cell_angstrom": [10.5, 10.5, 31.0], "elements": "O O Si Si O O O O O Si O O O Si Si Si O O Si O Si O O Si O Si O Si O O O O O O O Si Si O Si O Si Si Si O O O Si Si O Si O O O O Si O O Si O O O O O O Si O O O O O Si O Hf O O O O Hf Hf Hf O O O O O Hf O Hf O Hf O O O O Hf Hf O O Hf O O O Hf Hf Hf O O O O Hf O O Hf O O Hf Hf O O O O O O O O Hf O Hf O O O O Hf O O O Hf Hf O Hf O O Hf O O La La O O La La O O O O La O La O O O La O La La La O O La La O O O O", "tags": "010111000101001111101011001110110110000000100001010000011011101101010011221212221111212121112222121211121222112221121122122111121112122122211212111111111111111111111111111111", "positions_angstrom": [[4.548, 9.423, 6.296], [9.867, 3.469, 9.358], [1.286, 8.733, 8.905], [0.407, 2.306, 9.819], [6.064, 9.325, 15.6], [3.783, 0.456, 10.623], [8.358, 1.677, 8.466], [8.595, 7.397, 7.76], [8.01, 4.345, 7.572], [4.489, 6.234, 10.3], [7.079, 8.586, 5.807], [10.149, 1.114, 10.706], [4.397, 6.359, 8.683], [4.321, 5.8, 7.187], [3.49, 7.786, 12.7], [3.877, 0.405, 12.303], [9.211, 8.989, 10.003], [9.156, 8.477, 14.387], [7.62, 5.676, 11.157], [0.946, 1.65, 8.448], [9.352, 7.506, 9.206], [2.76, 8.645, 8.218], [6.001, 1.428, 9.74], [9.035, 1.088, 17.992], [8.089, 6.135, 5.58], [7.242, 4.876, 6.227], [8.047, 6.467, 12.506], [4.356, 1.72, 9.797], [0.334, 0.052, 14.774], [6.336, 0.711, 5.324], [4.11, 7.535, 11.176], [6.032, 5.886, 10.706], [6.229, 2.314, 7.364], [1.981, 7.312, 12.882], [3.247, 5.217, 10.61], [0.662, 1.818, 6.838], [0.393, 9.435, 6.23], [3.767, 2.085, 8.298], [6.037, 2.273, 5.766], [2.039, 2.406, 6.262], [8.977, 3.139, 8.035], [6.831, 1.205, 8.364], [10.287, 9.953, 10.806], [0.237, 0.528, 5.932], [6.647, 10.227, 7.743], [4.456, 2.57, 5.625], [3.451, 2.866, 6.881], [9.675, 9.907, 13.862], [1.895, 8.942, 5.789], [2.877, 3.825, 11.312], [9.952, 2.892, 6.753], [6.951, 3.549, 5.255], [3.434, 4.455, 7.163], [9.718, 8.455, 5.637], [8.378, 7.651, 6.172], [4.204, 2.958, 10.84], [1.54, 3.022, 10.723], [3.227, 8.516, 6.644], [10.255, 9.584, 12.359], [7.81, 4.093, 11.287], [2.748, 1.324, 12.963], [3.613, 6.975, 6.316], [3.357, 8.286, 16.329], [10.424, 0.288, 17.896], [6.135, 9.835, 6.246], [8.654, 6.336, 10.051], [0.512, 7.299, 9.082], [6.815, 2.952, 14.381], [0.296, 9.447, 7.844], [5.799, 5.492, 6.621], [0.143, 6.139, 17.217], [1.269, 9.589, 10.258], [1.301, 0.112, 24.216], [5.136, 8.866, 23.736], [0.564, 6.804, 15.764], [10.433, 0.115, 25.688], [1.001, 7.134, 22.02], [9.138, 1.861, 25.316], [1.3, 7.112, 24.214], [9.138, 8.86, 25.318], [0.764, 5.272, 20.176], [2.112, 2.556, 15.424], [3.287, 8.538, 20.462], [4.295, 4.822, 16.06], [5.181, 7.114, 25.695], [4.77, 6.733, 15.908], [7.993, 0.111, 25.744], [5.022, 5.252, 21.579], [2.413, 1.862, 23.932], [9.87, 5.399, 21.66], [3.832, 3.419, 21.586], [6.224, 1.902, 19.998], [10.434, 7.114, 25.689], [7.993, 3.612, 25.743], [3.885, 8.86, 25.32], [6.55, 7.112, 24.221], [2.867, 3.445, 18.701], [10.386, 5.367, 23.731], [2.108, 10.433, 20.211], [7.661, 1.862, 23.932], [0.755, 8.906, 20.079], [9.01, 3.439, 21.614], [7.607, 3.63, 20.035], [1.301, 3.612, 24.215], [4.938, 8.995, 21.519], [7.992, 7.111, 25.745], [5.181, 0.113, 25.693], [7.662, 5.363, 23.932], [3.804, 0.408, 21.256], [5.118, 1.886, 21.672], [7.664, 8.861, 23.932], [5.182, 3.613, 25.695], [3.885, 5.361, 25.321], [8.923, 1.799, 19.528], [1.006, 3.564, 22.157], [3.886, 1.86, 25.322], [7.521, 0.091, 20.212], [5.758, 7.149, 21.874], [10.386, 8.866, 23.732], [5.135, 5.366, 23.737], [1.244, 1.897, 20.146], [10.433, 3.613, 25.687], [2.74, 3.612, 25.743], [0.187, 4.524, 17.174], [1.02, 0.099, 22.076], [10.26, 1.838, 21.611], [6.355, 3.633, 22.07], [6.55, 0.111, 24.221], [6.291, 0.094, 22.051], [7.352, 3.789, 18.011], [5.934, 9.295, 19.819], [2.741, 0.111, 25.743], [1.82, 7.1, 20.156], [10.386, 1.866, 23.73], [2.414, 8.862, 23.928], [9.933, 4.255, 14.121], [9.137, 5.361, 25.317], [6.549, 3.612, 24.221], [5.134, 1.867, 23.737], [2.19, 3.864, 20.511], [5.016, 1.722, 16.46], [2.74, 7.111, 25.742], [9.908, 8.834, 21.631], [2.413, 5.362, 23.93], [9.036, 2.077, 16.698], [1.208, 2.436, 17.439], [0.773, 2.369, 13.679], [8.454, 0.48, 13.608], [9.06, 6.512, 17.42], [4.193, 2.909, 14.469], [7.418, 7.067, 19.023], [6.682, 6.355, 15.315], [3.288, 5.72, 20.637], [7.641, 0.218, 18.031], [5.454, 7.238, 17.729], [7.031, 0.901, 15.642], [1.16, 6.993, 18.208], [10.496, 6.462, 13.535], [3.744, 9.392, 12.817], [8.564, 5.362, 20.082], [2.63, 10.473, 18.273], [7.272, 2.208, 12.285], [2.616, 3.998, 12.874], [5.017, 3.618, 17.908], [4.783, 9.596, 17.592], [8.334, 4.47, 15.929], [8.941, 7.13, 21.985], [8.954, 0.251, 21.712], [1.213, 9.029, 16.631], [6.833, 8.031, 13.798], [5.305, 1.031, 12.836], [8.55, 8.905, 20.04], [5.937, 4.936, 19.869], [4.512, 7.137, 13.809]]}, "structure_after_r2SCAN": {"cell_angstrom": [10.5, 10.5, 31.0], "elements": "O O Si Si O O O O O Si O O O Si Si Si O O Si O Si O O Si O Si O Si O O O O O O O Si Si O Si O Si Si Si O O O Si Si O Si O O O O Si O O Si O O O O O O Si O O O O O Si O Hf O O O O Hf Hf Hf O O O O O Hf O Hf O Hf O O O O Hf Hf O O Hf O O O Hf Hf Hf O O O O Hf O O Hf O O Hf Hf O O O O O O O O Hf O Hf O O O O Hf O O O Hf Hf O Hf O O Hf O O La La O O La La O O O O La O La O O O La O La La La O O La La O O O O", "tags": "010111000101001111101011001110110110000000100001010000011011101101010011221212221111212121112222121211121222112221121122122111121112122122211212111111111111111111111111111111", "positions_angstrom": [[4.548, 9.423, 6.296], [9.853, 3.474, 9.357], [1.286, 8.733, 8.905], [0.359, 2.28, 9.798], [5.433, 8.899, 15.32], [3.756, 0.32, 10.503], [8.358, 1.677, 8.466], [8.595, 7.397, 7.76], [8.01, 4.345, 7.572], [4.352, 6.267, 10.288], [7.079, 8.586, 5.807], [10.112, 1.081, 10.669], [4.397, 6.359, 8.683], [4.321, 5.8, 7.187], [3.019, 7.662, 12.536], [3.72, 0.21, 12.188], [9.178, 8.974, 9.993], [8.422, 8.623, 14.266], [7.448, 5.635, 11.015], [0.946, 1.65, 8.448], [9.342, 7.502, 9.207], [2.76, 8.645, 8.218], [5.98, 1.401, 9.728], [8.174, 0.6, 17.825], [8.089, 6.135, 5.58], [7.242, 4.876, 6.227], [7.928, 6.076, 12.493], [4.336, 1.648, 9.796], [-0.104, -0.123, 14.841], [6.336, 0.711, 5.324], [3.663, 7.516, 11.003], [5.892, 6.202, 10.86], [6.229, 2.314, 7.364], [1.501, 7.174, 12.633], [3.277, 5.082, 10.532], [0.662, 1.818, 6.838], [0.393, 9.435, 6.23], [3.767, 2.085, 8.298], [6.037, 2.273, 5.766], [2.039, 2.406, 6.262], [8.977, 3.139, 8.035], [6.831, 1.205, 8.364], [10.23, 9.919, 10.823], [0.237, 0.528, 5.932], [6.647, 10.227, 7.743], [4.456, 2.57, 5.625], [3.451, 2.866, 6.881], [9.256, 9.891, 13.79], [1.895, 8.942, 5.789], [2.811, 3.745, 11.278], [9.952, 2.892, 6.753], [6.951, 3.549, 5.255], [3.434, 4.455, 7.163], [9.718, 8.455, 5.637], [8.378, 7.651, 6.172], [4.135, 2.821, 10.911], [1.505, 2.979, 10.648], [3.227, 8.516, 6.644], [10.129, 9.655, 12.392], [7.395, 4.083, 10.745], [2.562, 1.203, 12.703], [3.613, 6.975, 6.316], [2.672, 7.907, 16.051], [9.565, -0.206, 17.771], [6.135, 9.835, 6.246], [8.576, 6.39, 10.066], [0.512, 7.299, 9.082], [6.293, 2.828, 14.245], [0.296, 9.447, 7.844], [5.799, 5.492, 6.621], [-0.601, 5.686, 16.941], [1.218, 9.564, 10.279], [0.283, -0.39, 23.96], [4.118, 8.364, 23.481], [-0.237, 6.365, 15.47], [9.414, -0.386, 25.433], [0.035, 6.619, 21.775], [8.12, 1.36, 25.061], [0.282, 6.61, 23.959], [8.12, 8.358, 25.063], [-0.187, 4.788, 19.887], [1.62, 2.266, 15.228], [2.332, 8.033, 20.255], [3.711, 4.518, 15.904], [4.163, 6.613, 25.439], [4.157, 6.429, 15.675], [6.974, -0.39, 25.489], [4.043, 4.759, 21.326], [1.394, 1.36, 23.677], [8.941, 4.903, 21.393], [2.852, 2.919, 21.314], [5.241, 1.412, 19.742], [9.415, 6.613, 25.434], [6.974, 3.111, 25.488], [2.867, 8.359, 25.064], [5.531, 6.61, 23.965], [1.942, 2.882, 18.445], [9.367, 4.866, 23.476], [1.153, 9.943, 19.924], [6.642, 1.36, 23.677], [-0.171, 8.384, 19.793], [8.037, 2.948, 21.425], [6.645, 3.132, 19.873], [0.282, 3.11, 23.96], [3.983, 8.502, 21.256], [6.974, 6.609, 25.49], [4.163, -0.388, 25.438], [6.643, 4.861, 23.676], [2.829, -0.092, 20.996], [4.122, 1.385, 21.42], [6.645, 8.36, 23.677], [4.163, 3.112, 25.439], [2.866, 4.86, 25.065], [7.996, 1.316, 19.36], [0.031, 3.08, 21.888], [2.867, 1.359, 25.066], [6.576, -0.37, 19.998], [4.793, 6.65, 21.639], [9.368, 8.365, 23.477], [4.116, 4.865, 23.482], [0.293, 1.394, 19.9], [9.414, 3.112, 25.432], [1.722, 3.111, 25.488], [-0.593, 4.077, 16.814], [0.042, -0.414, 21.803], [9.286, 1.346, 21.345], [5.368, 3.127, 21.821], [5.532, -0.391, 23.966], [5.311, -0.382, 21.813], [6.456, 3.339, 17.836], [5.015, 8.823, 19.596], [1.722, -0.39, 25.488], [0.898, 6.597, 19.914], [9.367, 1.365, 23.475], [1.396, 8.361, 23.673], [9.471, 3.647, 13.322], [8.119, 4.86, 25.062], [5.531, 3.111, 23.965], [4.116, 1.366, 23.481], [1.217, 3.355, 20.217], [4.47, 1.281, 16.201], [1.721, 6.61, 25.487], [8.98, 8.359, 21.359], [1.395, 4.861, 23.675], [8.248, 1.622, 16.561], [0.377, 1.87, 17.044], [0.463, 1.908, 13.387], [8.302, 0.655, 13.407], [8.359, 6.093, 17.28], [3.783, 2.689, 14.313], [6.597, 6.631, 18.873], [6.079, 5.969, 15.103], [2.335, 5.213, 20.378], [6.768, -0.242, 17.803], [4.799, 6.949, 17.464], [6.424, 0.454, 15.193], [0.478, 6.468, 17.908], [10.277, 5.826, 13.251], [3.332, 9.249, 12.73], [7.65, 4.813, 19.828], [1.813, 10.026, 18.021], [7.185, 2.414, 12.236], [2.387, 3.985, 12.791], [4.102, 3.121, 17.713], [4.108, 9.314, 17.269], [7.509, 4.071, 15.95], [7.986, 6.65, 21.626], [7.98, -0.238, 21.515], [0.52, 8.577, 16.45], [6.369, 7.579, 13.608], [5.141, 0.708, 12.82], [7.662, 8.496, 19.771], [4.992, 4.455, 19.643], [3.994, 6.868, 13.57]]}, "run_times": ["melt and quench of 2 cells with the learned potential PET-MAD, 64 runs (174 atoms): 2,395 to 6,739 s each on 4 vCPUs (AMD EPYC, Intel Xeon).", "r²SCAN relaxation, 128 runs (174 atoms): 139 to 1,175 s each on 16 vCPUs (AMD EPYC, Intel Xeon).", "HSE06 single point, 4 runs (174 atoms): 492 to 1,382 s each on 16 vCPUs (AMD EPYC, Intel Xeon)."]}